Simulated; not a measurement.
{"fragment": "Al(N(CH3)2)2Cp", "formula": "AlC9H17N2", "abbreviations": {"Cp": "cyclopentadienyl, C5H5"}, "face": "RhAl(110)", "about": "Part of a network of reactions for the thermal atomic layer deposition of RhAl on itself. The slab was cut from the crystal at rev-vdW-DF2's lattice (a = 2.990 Å), and is 6.4 Å thick, with its lowest 50% of atoms held and Al and Rh outermost. In rev-vdW-DF2 it had the lowest surface energy of 8 endings of 5 low-index faces that aren't polar, each in its smallest cell, at chemical potentials midway between those of the film's equilibria with its two neighbouring solids. In rev-vdW-DF2's tests of this slab with Cl, CO and an adatom, a finer k-mesh than the energies' moved an energy of adsorption by up to 0.04 eV (2.3%), a wider cell (where the site was the same) by 0.009 eV (0.5%), and more held layers by 0.06 eV (3.7%), where the percentages are of those energies' mean size.", "method": "Plane-wave PAW DFT. rev-vdW-DF2 made the structures and vibrations, from starts that learned potentials proposed, and r²SCAN+rVV10, optB88-vdW and RPBE are single points on those structures. optB88-vdW is close kin to rev-vdW-DF2, so their agreement shows little, and RPBE has no dispersion, so it binds large fragments too weakly. A star marks what is adsorbed. Each fragment is alone in its cell on a clean face, where a film that grows is crowded and rough. Energies are electronic, with no zero-point energy unless they say so. The slab is Al56Rh56, with its lowest 56 atoms held, in a cell of 1.77 nm² by 25 Å, with a dipole correction. Its k-mesh is 2×2 shifted for structures and 2×2 shifted for energies, which are extrapolated from a Gaussian smearing of 0.2 eV. Each energy had a search for lower electronic states. rev-vdW-DF2's also tested for a magnet, and the other methods have spin only where it found one. Free molecules and solids were relaxed in rev-vdW-DF2 too, in cells and meshes of their own, and each method has one cutoff for them and the slab. Atoms count as bonded within 1.22 times the sum of their covalent radii plus 0.1 Å, and hollows of different stacking aren't told apart. Wavenumbers are with the slab held still, so by the reduced mass the stretch of a bond to one of its atoms is too low, by up to about half where that atom is much the lighter.", "search": "The learned potential PET-MAD relaxed 112 starts, which were made by docking it at random sites. It then tried 96 changes to the lowest. Another learned potential relaxed 144 more starts. DFT relaxed 6 of the proposed structures. Its state came from none of those searches' starts, but from a second search or a saddle's descent.", "known_errors": ["Against 9 binding energies of H, O and small molecules on Ru, Rh and Ir, derived from measurements, the mean absolute error was 0.33 eV (29% of the mean size) in rev-vdW-DF2, 0.49 (43%) in r²SCAN+rVV10, 0.33 (29%) in optB88-vdW and 0.29 (25%) in RPBE. In rev-vdW-DF2, all of them were too strong. RPBE's error is mostly that of NH₃ and two alkanes, which it binds too weakly or not at all. In rev-vdW-DF2, 7 differences between them of over 0.2 eV (0.61 on average) were 25% off, and 100% had the right sign. So rev-vdW-DF2 missed our pass mark (0.2 eV and 25%, with differences under 50% off and 85% right in sign). Trends between faces are barely tested. No measured case had a halogen, a precursor or a large ligand, or was on Mo or a compound.", "In all 26 whole reactions that were checked against tabulated enthalpies (of metal halides, carbonyls and RuO₄), all four methods put the way from the gaseous precursor to the film too far uphill, by a mean 1.6 to 1.9 eV a molecule (47% to 57% of the mean size). Their spread doesn't show this error, and how it's shared among the steps is unknown.", "A random 75 early fragments were searched again, about three times as hard and from another seed. In rev-vdW-DF2 that found a state over 0.1 eV lower (3% of a mean formation energy) in 6 of them, by at most 0.8 eV. The larger ones among them had had about 50 to 65 starts on PET-MAD, where later ones have 112."], "first_starts_that_became_something_else_on_PET-MAD": {"Al(N(CH3)2)2* + (Cp)*": 3}, "adsorption_energy_eV": {"reaction": "Al(N(CH3)2)2Cp(g) → Al(N(CH3)2)2(Cp)*", "rev-vdW-DF2": -2.91, "r²SCAN+rVV10": -3.36, "optB88-vdW": -2.71, "RPBE": -0.3, "range": "3.06 eV, 132% of their mean size (0.65 eV without RPBE)", "signs": "agree"}, "formation_energy_eV": {"reaction": "Al(solid) + 9 CH4(g) + 2 NH3(g) → Al(N(CH3)2)2(Cp)* + 12.5 H2(g)", "rev-vdW-DF2": 6.32, "r²SCAN+rVV10": 7.09, "optB88-vdW": 6.21, "RPBE": 10.67, "range": "4.46 eV, 59% of their mean size (0.88 eV without RPBE)", "signs": "agree"}, "desorption": {"about": "Whole, by detailed balance with an ideal gas, assuming that every collision sticks with no barrier, on 15 sites a nm². It may react sooner. The adsorbate's atoms vibrate harmonically on a rigid slab, with imaginary modes and those under 50 cm⁻¹ raised to that, which understates the entropy of what is loosely bound.", "°C": [200, 300, 400], "rev-vdW-DF2_zero_point_change_on_adsorbing_eV": 0.05, "free_energy_of_adsorption_at_10_Pa_eV": {"rev-vdW-DF2": [-1.14, -0.77, -0.41], "r²SCAN+rVV10": [-1.59, -1.22, -0.86], "optB88-vdW": [-0.94, -0.57, -0.21]}, "log10_rate_constant_per_s": {"rev-vdW-DF2": [-8.3, -3.0, 0.6], "r²SCAN+rVV10": [-13.1, -7.0, -2.7], "optB88-vdW": [-6.2, -1.3, 2.1], "range": [6.9, 5.7, 4.8]}, "unbound_at_this_structure_or_too_weakly_bound_for_a_rate_in": ["RPBE"]}, "in_rev-vdW-DF2": {"bonded": "Al to 1 Al and 2 Rh; N to 1 Rh (×2); C to 1 Rh (×4)", "bonds_to_the_slab_Å": {"Al1–Rh(s)": [2.59, 2.59], "Al1–Al(s)": [2.63], "N6–Rh(s)": [2.4], "N15–Rh(s)": [2.4], "C20–Rh(s)": [2.24], "C22–Rh(s)": [2.25], "C26–Rh(s)": [2.25], "C28–Rh(s)": [2.24]}, "own_bonds_Å": {"Al1–N6": 1.88, "C2–N6": 1.47, "N6–C7": 1.47, "Al1–N15": 1.88, "C11–N15": 1.47, "N15–C16": 1.47, "C20–C22": 1.43, "Al1–C24": 2.08, "C22–C24": 1.53, "C24–C26": 1.53, "C20–C28": 1.49, "C26–C28": 1.43}, "bader_charge_e": -0.12, "bader_charges_e": {"Al1": 2.21, "C2": 0.31, "N6": -1.28, "C7": 0.32, "C11": 0.31, "N15": -1.28, "C16": 0.32, "C20": -0.17, "C22": -0.11, "C24": -0.63, "C26": -0.11, "C28": -0.16}, "work_function_eV": {"clean": 5.02, "with_it": 3.92}, "d_band_centre_of_the_bonded_atoms_when_clean_eV": -1.62, "largest_move_of_a_slab_atom_Å": 0.19, "wavenumbers_cm-1": "76 96 106 127 138 143 166 167 182 198 208 236 236 242 244 265 287 306 323 329 360 376 394 411 419 541 568 577 605 741 747 785 803 882 902 906 926 927 949 959 992 1012 1015 1048 1056 1071 1075 1102 1109 1120 1124 1130 1208 1208 1231 1288 1315 1352 1382 1385 1398 1408 1411 1419 1424 1428 1431 1439 1445 1454 2779 2866 2868 2869 2874 2916 2919 2927 2928 3004 3023 3056 3057 3064 3072 3099 3101", "poses_and_their_eV_above_it_on_the_structures_mesh": [["Al to 1 Al and 2 Rh; N to 1 Rh (×2); C to 1 Rh (×4)", 0.0], ["Al to 2 Al and 1 Rh; N to 1 Al (×2); C to 1 Rh", 0.11], ["Al to 2 Al and 1 Rh; N to 1 Al (×2)", 0.14], ["Al to 2 Al and 1 Rh; N to 1 Al (×2)", 0.3]], "structure_Å": "Al1 0.00 0.00 2.00; C2 -0.11 -2.79 2.96; H3 -0.69 -3.72 2.81; H4 0.04 -2.66 4.05; H5 0.86 -2.95 2.48; N6 -0.84 -1.64 2.40; C7 -2.18 -1.65 3.00; H8 -2.11 -1.60 4.11; H9 -2.78 -0.81 2.65; H10 -2.72 -2.58 2.74; C11 2.66 -0.83 2.96; H12 2.49 -0.93 4.05; H13 2.48 -1.80 2.48; H14 3.74 -0.60 2.81; N15 1.82 0.24 2.40; C16 2.29 1.50 3.01; H17 2.21 1.45 4.11; H18 3.34 1.69 2.74; H19 1.70 2.35 2.65; C20 -3.08 3.07 1.99; H21 -4.03 3.44 2.37; C22 -2.66 1.71 2.12; H23 -3.35 0.99 2.57; C24 -1.17 1.66 2.44; H25 -1.10 1.56 3.56; C26 -0.72 3.08 2.12; H27 0.19 3.49 2.56; C28 -1.87 3.93 1.99; H29 -1.90 4.95 2.37; Al(s) -0.86 1.21 -0.17; Rh(s) 1.62 0.35 0.01; Rh(s) -0.87 -1.41 0.02; Rh(s) -3.26 2.09 -0.02; Rh(s) -0.88 3.77 -0.02"}, "doubts": ["Some of these results are doubtful; see the notes after them."], "notes_on_the_results": {"doubts": ["It has a ring that lies on the slab, and holds its Al by only one carbon, so it's well on the way to splitting.", "In DFT 1 of its 6 starts didn't stay whole, and the lowest of those became Al(N(CH3)2)2* + (Cp)*, so this minimum may be a high and short-lived one, whose energy is no guide to how strongly the face binds it."]}, "run_times": ["a search for a fragment's poses with the learned potential PET-MAD (141 atoms): 1,417 s on 16 vCPUs (AMD EPYC).", "relaxations with a learned potential, and not DFT (141 atoms): 39 s on one shared H100.", "rev-vdW-DF2 relaxation of a slab, 7 runs (112 to 141 atoms): 67 to 1,369 s each on 16 vCPUs (AMD EPYC, Intel Xeon).", "rev-vdW-DF2 single point on a slab, with a search for lower electronic states, 3 runs (112 to 141 atoms): 44 to 496 s each on 16 vCPUs (AMD EPYC).", "r²SCAN+rVV10 single point on a slab, with a search for lower electronic states, 2 runs (112 to 141 atoms): 207 to 238 s each on 16 vCPUs (AMD EPYC).", "optB88-vdW single point on a slab, with a search for lower electronic states, 2 runs (112 to 141 atoms): 55 to 58 s each on 16 vCPUs (AMD EPYC).", "RPBE single point on a slab, with a search for lower electronic states, 2 runs (112 to 141 atoms): 45 s each on 16 vCPUs (AMD EPYC).", "rev-vdW-DF2 force constants of an adsorbate by finite differences in the DFT code, 5 runs (141 atoms): 842 to 1,445 s each on 16 vCPUs (AMD EPYC, Intel Xeon)."]}